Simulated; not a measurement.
{"formula": "Ba2Au7Ga2", "space_group": "C2/m", "property": "optical response and colour of a metal", "method": {"name": "r²SCAN", "program": "dft", "known_error": "In our tests on 21 metals, its reflectance near 633 nm missed the measured one by 4 percentage points in the median, but by 19 to 28 in copper, TiN and AuAl₂, and in an earlier test by 38 in VN."}, "notes": ["The spectrum is that of independent particles, without local fields or spin–orbit coupling. The free electrons' damping isn't calculated, but taken as 0.1 eV. The transitions between bands are smeared by 0.1 eV, and their lifetimes, which would smooth peaks and dips, are left out.", "A reflectance is a flat surface's at normal incidence, and the colour is that of its mirror reflection in daylight. They and ε are means over polarisations. The film is free-standing and has that mean ε, and the sunlight is AM1.5G. The sphere is far smaller than the wavelength, and a value for a range is a mean over photon energy.", "r²SCAN puts the filled d bands of Au too high, so any transitions from them begin too low, in a true metal by some tenths of an eV.", "The lowest plasmon is taken as the first energy at which ε₁ rises through zero with an ε₂ under 2, or under 5 if that zero is sharp."], "structure": {"cell": {"a": 7.439, "b": 14.312, "c": 5.137, "beta": 97.97}, "sites": [["Ba", "4g", 0, 0.1698, 0], ["Au", "2c", 0, 0, 0.5], ["Au", "4i", 0.3144, 0, 0.2601], ["Au", "8j", 0.184, 0.3348, 0.428], ["Ga", "4i", 0.339, 0, 0.7856]], "relaxed_in": "r²SCAN", "starting_structure": "a calculated one from the Alexandria database"}, "values": {"unscreened_plasma_energy_of_free_electrons_eV": 3.61, "least_unscreened_plasma_energy_over_polarisations_eV": 2.76, "polarisation_of_plasmon_and_onset": "in the direction in which the crystal conducts best", "lowest_plasmon_eV": null, "interband_onset_eV": null, "reflectance_percent": {"450 nm": 49, "550 nm": 51, "633 nm": 55, "650 nm": 55}, "permittivity_at_633_nm": {"ε1": -2.4, "ε2": 16}, "interband_ε2": {"0.5 eV": 49, "0.75 eV": 38, "1 eV": 30, "1.25 eV": 24, "1.5 eV": 20, "2 eV": 16, "3 eV": 10, "5 eV": 4.8}, "plasmonic_quality_−ε1/ε2_at_633_nm": 0.15, "colour_CIELAB": {"L*": 77, "a*": 2, "b*": 3, "C*": 4}, "sunlight_absorbed_by_an_opaque_piece_percent": 43, "daylight_through_a_10_nm_film_percent": 32, "width_of_hyperbolic_range_eV": 0.0, "absorption_of_a_small_sphere_in_water_um2_per_um3": {"400 to 700 nm": 22, "700 to 1350 nm": 6.3}, "mean_interband_ε2_from_800_to_2500_nm": 31}, "ground_state": {"method": "r²SCAN", "program": "dft", "energy_above_hull_meV_per_atom": 85, "magnetic_order": "none"}, "notes_on_the_results": {"notes": ["The free electrons' plasma energy is 3.61 eV (4.4 along b, 3.5 along a and 2.8 perpendicular to the ab plane). The plasmon is given for light polarised in the direction in which the crystal conducts best. That polarisation's ε₁ first rises through zero at 2.36 eV, but with an ε₂ of 11 that is too damped to count as a plasmon. That polarisation has no plasmon up to 20 eV.", "For light polarised in the direction in which the crystal conducts best, the ε₂ of the transitions between bands is already over 1 at 0.3 eV, the lowest energy that is looked at, so no onset is given.", "At 633 nm, by axis, ε is −5.7 + 18i at 27° from c, −5.1 + 11i along b and 3.6 + 20i at 19° from a. Depending on the polarisation, the reflectance runs from 51 to 58%, a contrast of 7 points.", "The absorption of a small sphere of it in water has no strong, clear peak between 0.5 and 5 eV, but rises to 89 μm² per μm³ by 5 eV. The sphere's plasmon needs ε₁ near −3.5 and a small ε₂.", "From 3.58 eV to 5.57 eV, ε₁ is negative for one polarisation and positive for another, and that is the widest of several such stretches. But to count as hyperbolic it has to be larger in size than ε₂ in both, and no such range is 0.05 eV wide. Within that stretch it comes nearest at 4.44 eV, where ε is −1.8 + 5.2i at 11° from a and 1.2 + 5.6i at 19° from c."]}, "run_times": {"this_property": ["r²SCAN single point with independent-particle optics (11 atoms, 240 k-points, 176 bands, k·p interpolation between the k-points): 2.2 min on 16 vCPUs (Intel Xeon)."]}}